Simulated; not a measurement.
{"formula": "Fr2LiCeBr6", "space_group": "Fm-3m", "property": "effective masses", "method": {"name": "r²SCAN+U without spin–orbit coupling or phonons, as the bare bands' conductivity masses, averaged over each edge's carriers at 300 K", "program": "The DFT code and BoltzTraP2 26.3.1"}, "notes": ["The distance to the next band is the least at one k-point, among the states within 0.1 eV of the edge.", "A density-of-states mass is that of one band with both spins which would hold as many carriers.", "Spin–orbit coupling on its heavy atoms can change the masses markedly.", "The moments are held in their order, which a real crystal may have lost at 300 K. Another order, even of nearly the same energy, can halve or double a heavy mass.", "Values are capped at 50 mₑ. A heavier mass is only rough, and the interpolation's noise can make it far too light.", "These masses can depend strongly on the U, and with the same U two codes differed by a quarter in one of our tests. Real carriers in such a crystal may hop as small polarons, which are left out.", "The remaining notes are on the crystal's structure and ground state.", "Nearly all the compounds of Fr from which the hull is built are copies of like elements' compounds, so a missing competing phase is likelier than usual.", "In our tests on UO₂, CeO₂ and CeF₃, the gap in r²SCAN+U was about 1 to 3 eV too narrow (against the measured gaps in Chen and Kaltsoyannis, J. Phys. Chem. C 126, 11426, 2022; Lukens et al., Chemical Science, 2023; and Itoh et al., Journal of Luminescence, 2009).", "r²SCAN+U can choose the wrong magnetic order, or give one to a crystal that really has none."], "caution": "Some of these results are doubtful; see the notes after them.", "values": {"electron_mass_mₑ": 46, "electron_density_of_states_mass_mₑ": 19, "effective_density_of_conduction_states_at_300_K_per_cm3": 2e+21, "conduction_bottom_at": "L", "distance_to_the_next_conduction_band_of_its_spin_eV": 0.0, "distance_to_the_conduction_bottom_of_the_other_spin_eV": 0.89, "hole_mass_mₑ": "over 50", "hole_density_of_states_mass_mₑ": 22, "effective_density_of_valence_states_at_300_K_per_cm3": 2.7e+21, "valence_top_at": "W", "distance_to_the_next_valence_band_of_its_spin_eV": 1.3, "distance_to_the_valence_top_of_the_other_spin_eV": 1.31}, "structure": {"cell": {"a": 11.332}, "sites": [["Fr", "8c", 0.25, 0.25, 0.25], ["Li", "4a", 0, 0, 0], ["Ce", "4b", 0.5, 0.5, 0.5], ["Br", "24e", 0.244, 0, 0]], "relaxed_in": "r²SCAN+U (U = 1 eV on Ce)", "starting_structure": "a guess, made by putting other elements into another crystal's structure, with its cell estimated from like compounds, by learned potentials and a fit to DFT's volumes"}, "ground_state": {"method": "r²SCAN+U", "program": "dft", "energy_above_hull_meV_per_atom": 0, "magnetic_order": "ferromagnetic", "kind_of_order_is_decided_in_this_method": false}, "notes_on_the_results": {"notes": ["The valence band comes within 0.02 eV of its top at L too.", "Holes, whose edge lies at W: 30000 mₑ in all directions. Their band comes within 0.02 eV of that edge at L, where the gap counts as direct. Their density-of-states mass, that of one band with both spins which would hold as many carriers as all their valleys do, is 22.4 mₑ. At the edge's own wavevector, the next band of its spin lies 1.56 eV lower. Among the states within 0.1 eV of the edge, that vertical distance falls to about 1.30 eV. The other spin's edge lies about 1.31 eV lower.", "The gap of these bands, 2.12 eV, is well under HSE06's, 4.80, so their edges may be other states than the real ones, or have other shapes.", "The conduction band may be cerium's 4f, which r²SCAN misplaces.", "The remaining notes are on the crystal's structure and ground state.", "The magnetic order is undecided, since the lowest states are too close to rank with confidence. The spins lie 8.0 Å or more apart and hardly couple, so they would be paramagnetic at all but the lowest temperatures."], "on_the_method": {"known_error": "We have no test on magnets or on bands as narrow as its electrons' and holes', whose masses depend strongly on the functional and the U, and whose real carriers often hop as small polarons."}}, "run_times": {"this_property": ["r²SCAN+U single point with band energies (10 atoms, 128 k-points, bands at 10 k-points, spin-polarised): 59 s on 4 vCPUs (Intel Xeon).", "r²SCAN+U single point with band energies, 3 runs (10 atoms, 128 k-points, spin-polarised): from 18 s (bands at 32 k-points) to 60 s (bands at 320 k-points) on 16 vCPUs, summing to 1.9 min.", "BoltzTraP2, band interpolation and Boltzmann transport (10 atoms, 4 bands, 18 irreducible k-points): 4 s on 4 vCPUs (Intel Xeon).", "Together these used 34 vCPU-minutes."]}}